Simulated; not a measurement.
{"material": "amorphous SiO₂/largely crystalline HfO₂ with an oxide layer of 50% Be and 50% In", "family": "dipole layers between amorphous silica and largely crystalline hafnia", "design": {"dopant": "Be", "codopant": "In", "share": 50}, "added_cations_1e14_per_cm2": {"Be": 3.63, "In": 3.63}, "method": "Learned potentials made this structure. NEP89 quenched the two films, and PET-MAD relaxed them, and then, with every mass set to 25 u, melted the middle of the stack at 5000 K, held it at 3200 K for 4.5 ps, cooled it to 1400 K in 9 ps and then to 100 K, and relaxed it. r²SCAN at 500 eV (PAW, Γ point, dipole correction) then relaxed it for up to 12 steps, towards 0.12 eV/Å. Atoms tagged 0 stayed where the potentials put them, and those tagged 2 moved as one body. The undoped stacks' and crystalline oxides' values were calculated beforehand in the DFT code, with the same PAW files. A threshold shift is the vacuum step of a blank, which is the same stack with a layer of HfO₂, less this stack's.", "check_against_measurements": "This method missed its check: for six elements, differences between mean shifts were 0.32 V off, where 0.25 was allowed and predicting no change gives 0.44. That supports a large change's direction, and not its size. The other quantities are unchecked. No measured shift was compared for Be. No measured shift was compared for In.", "limits": "There is no silicon channel, gate metal or fixed charge, and the layer was put at the interface by hand. The potentials have no explicit long-range electrostatics. PET-MAD's energies favour large dipoles more than r²SCAN's do, so it probably exaggerates differences between layers. The slab's free faces can set its gap. The melt's height is fixed by an assumed volume for each oxide, which the added thickness mostly repeats.", "note": "This is one small glass. Its step scatters from glass to glass by 0.6 to 1.2 V, depending on the layer, so only the mean of many is a prediction. A state's shares are as the DFT code divides it among the atoms, and another division would give other shares.", "zero_of_the_shifts": "The blank only adds HfO₂ to HfO₂, which should shift nothing, yet its vacuum step lies 0.26 ± 0.05 V from that of the stack with no layer, for an unknown cause. So the zero of these shifts is unsure by about that much, and those from the blank were mostly more negative than the measured ones. This layer's mean shift is negative from the blank and positive from the stack with no layer, so the calculation doesn't show which way it moves a threshold.", "threshold_shift_of_all_cells_V": {"mean": -0.078, "standard_error": 0.077, "cells": 125, "mean_from_the_stack_with_no_layer": 0.182}, "r2SCAN": {"vacuum_step_hafnia_less_silica_eV": -2.482, "slab_gap_eV": 3.278, "highest_filled_state_shares": {"Si": 0.01, "O": 0.93, "Hf": 0.05, "In": 0.0, "Be": 0.01}, "lowest_empty_state_shares": {"Si": 0.0, "O": 0.48, "Hf": 0.47, "In": 0.04, "Be": 0.0}, "threshold_shift_V": 0.855, "largest_force_left_eV_per_angstrom": 0.083, "dopants": {"Be": {"effective_coordination_number": 3.63, "oxygen_bond_angstrom": 1.617, "share_of_its_oxygens_on_Si": 0.42, "share_of_its_oxygens_on_Hf": 0.58}, "In": {"effective_coordination_number": 4.93, "oxygen_bond_angstrom": 2.133, "share_of_its_oxygens_on_Si": 0.4, "share_of_its_oxygens_on_Hf": 0.75}}, "Si_O_Si_bridges": 40, "oxygens_on_one_Si": 16, "O_O_bonds": 0}, "structure_from_the_learned_potentials": {"cell_angstrom": [10.5, 10.5, 28.0], "elements": "Si Si O O Si O O Si O Si Si Si O O O O Si Si O O O O Si O O O O O Si O Si O O O O O Si O Si O Si O O O O O O O O O Si O Si Si Si Si O Si O O O O O Si Si O O O O O O Si O O O O O O Hf O O O O O Hf O O Hf O Hf O O Hf O O O Hf Hf O Hf Hf O O Hf O O O O Hf Hf O Hf Hf Hf O O O O Hf O O O O O O O Hf O Hf Hf O O Hf O O O O Hf Hf Hf O Hf O O O In O O In Be Be O In O O O O In O Be Be O", "tags": "100111101110010111010010101001011010100111000111111010001110000100111010112212212112222221111121121222211212222121211112221111112122212121211122111111111111111111", "positions_angstrom": [[6.537, 4.992, 13.564], [10.06, 7.42, 6.145], [2.42, 7.739, 7.284], [3.8, 8.287, 9.651], [6.436, 2.096, 14.546], [0.69, 3.618, 9.243], [6.603, 5.453, 9.981], [6.4, 3.985, 6.692], [4.452, 1.723, 10.179], [3.17, 1.66, 11.176], [8.398, 0.495, 13.108], [7.18, 6.887, 5.839], [9.618, 8.591, 7.197], [3.218, 7.998, 15.306], [2.889, 2.609, 8.208], [0.799, 9.098, 9.53], [0.015, 4.777, 10.184], [7.498, 4.19, 9.501], [6.654, 5.325, 5.749], [0.176, 6.358, 9.612], [2.307, 5.9, 5.488], [6.117, 7.909, 5.108], [5.264, 5.166, 10.824], [0.992, 3.598, 6.682], [4.273, 4.41, 9.785], [8.722, 7.001, 5.28], [7.231, 8.241, 11.494], [6.251, 1.048, 8.256], [8.091, 9.01, 7.562], [2.92, 2.23, 17.176], [3.432, 8.661, 8.134], [1.994, 0.794, 10.415], [6.929, 1.208, 13.263], [0.709, 1.144, 8.129], [5.838, 4.457, 12.186], [4.889, 4.062, 7.261], [0.604, 7.709, 10.383], [2.571, 5.163, 7.962], [4.986, 8.916, 5.734], [2.767, 3.14, 11.581], [1.52, 0.036, 9.076], [3.679, 8.66, 12.46], [0.806, 8.001, 5.241], [0.138, 6.085, 6.906], [6.625, 2.439, 6.111], [2.071, 2.219, 14.275], [6.893, 2.767, 10.041], [10.286, 7.92, 11.774], [8.57, 9.752, 14.211], [8.947, 4.408, 10.094], [3.625, 7.765, 11.161], [2.778, 10.134, 8.127], [7.556, 9.585, 10.679], [1.266, 2.675, 8.017], [3.678, 4.028, 8.328], [6.469, 0.862, 6.631], [4.529, 6.474, 11.364], [3.606, 9.436, 15.889], [6.944, 3.642, 14.396], [7.447, 4.266, 7.891], [7.717, 10.283, 6.575], [4.834, 8.659, 7.34], [3.55, 8.438, 5.047], [5.971, 1.442, 9.793], [1.484, 5.181, 6.737], [7.299, 7.582, 7.325], [2.018, 7.315, 11.188], [8.067, 9.362, 9.147], [7.262, 1.461, 15.796], [5.354, 0.035, 5.706], [5.017, 0.701, 18.863], [2.321, 7.546, 5.669], [1.509, 9.565, 13.45], [3.522, 0.846, 12.528], [3.626, 4.321, 22.902], [6.072, 7.815, 22.95], [10.341, 0.998, 18.862], [6.392, 6.063, 21.138], [7.508, 0.815, 21.417], [5.429, 5.869, 14.324], [3.671, 6.06, 20.941], [3.287, 4.199, 15.823], [10.485, 0.351, 16.043], [8.925, 9.563, 20.941], [7.509, 4.314, 21.424], [8.879, 7.815, 22.898], [3.625, 0.816, 22.893], [2.26, 7.812, 21.419], [6.067, 0.811, 22.942], [6.565, 4.558, 17.509], [5.431, 2.965, 17.09], [2.33, 7.739, 19.342], [9.18, 9.9, 18.829], [7.94, 3.878, 18.913], [8.873, 0.817, 22.894], [4.94, 9.523, 16.827], [1.357, 7.71, 13.263], [10.173, 6.063, 22.527], [7.677, 0.654, 19.276], [2.26, 4.314, 21.424], [4.925, 9.561, 22.521], [6.39, 2.565, 21.135], [1.145, 9.564, 21.139], [1.883, 4.18, 17.282], [0.034, 4.009, 14.541], [6.071, 4.31, 22.953], [8.062, 5.287, 16.457], [8.919, 2.568, 20.941], [4.922, 6.062, 22.529], [2.257, 0.815, 21.422], [3.67, 2.571, 20.943], [0.751, 6.619, 18.579], [7.512, 7.813, 21.423], [3.865, 9.542, 18.827], [1.141, 6.062, 21.132], [9.977, 8.052, 18.685], [0.356, 5.728, 16.751], [5.002, 7.936, 19.127], [9.67, 3.039, 18.979], [8.877, 4.321, 22.899], [3.673, 9.561, 20.937], [1.14, 2.564, 21.132], [2.51, 9.718, 17.13], [2.784, 4.223, 19.118], [2.384, 0.593, 19.327], [2.617, 6.164, 17.447], [0.235, 2.028, 14.86], [5.198, 5.986, 17.063], [10.172, 9.562, 22.528], [4.142, 6.189, 18.863], [0.822, 7.811, 22.949], [0.816, 0.815, 22.951], [4.922, 2.564, 22.528], [4.79, 2.192, 14.717], [0.82, 4.311, 22.949], [5.424, 4.612, 19.243], [3.629, 7.814, 22.892], [1.45, 0.903, 17.576], [10.171, 2.564, 22.526], [9.532, 5.558, 15.221], [3.546, 10.469, 14.7], [3.844, 6.113, 15.412], [6.396, 9.562, 21.13], [8.919, 6.065, 20.941], [2.393, 5.95, 13.886], [1.807, 4.122, 13.043], [0.328, 2.768, 17.075], [7.947, 5.861, 13.576], [8.538, 7.83, 12.981], [4.171, 2.869, 16.069], [9.064, 10.107, 15.728], [0.442, 4.855, 11.715], [4.369, 2.692, 18.965], [8.648, 10.394, 11.623], [0.287, 4.627, 19.054], [6.32, 0.113, 10.628], [9.551, 1.565, 13.418], [6.491, 0.451, 17.391], [10.142, 7.27, 14.326], [3.515, 1.421, 14.023], [3.028, 9.94, 13.141], [8.289, 9.752, 17.047]]}, "structure_after_r2SCAN": {"cell_angstrom": [10.5, 10.5, 28.0], "elements": "Si Si O O Si O O Si O Si Si Si O O O O Si Si O O O O Si O O O O O Si O Si O O O O O Si O Si O Si O O O O O O O O O Si O Si Si Si Si O Si O O O O O Si Si O O O O O O Si O O O O O O Hf O O O O O Hf O O Hf O Hf O O Hf O O O Hf Hf O Hf Hf O O Hf O O O O Hf Hf O Hf Hf Hf O O O O Hf O O O O O O O Hf O Hf Hf O O Hf O O O O Hf Hf Hf O Hf O O O In O O In Be Be O In O O O O In O Be Be O", "tags": "100111101110010111010010101001011010100111000111111010001110000100111010112212212112222221111121121222211212222121211112221111112122212121211122111111111111111111", "positions_angstrom": [[6.451, 4.878, 13.532], [10.06, 7.42, 6.145], [2.42, 7.739, 7.284], [3.798, 8.27, 9.648], [6.309, 1.982, 14.516], [0.669, 3.606, 9.241], [6.565, 5.421, 9.987], [6.4, 3.985, 6.692], [4.403, 1.658, 10.18], [3.123, 1.581, 11.172], [8.273, 0.382, 13.099], [7.18, 6.887, 5.839], [9.618, 8.591, 7.197], [3.18, 7.861, 15.27], [2.889, 2.609, 8.208], [0.755, 9.077, 9.484], [-0.033, 4.761, 10.159], [7.463, 4.157, 9.501], [6.654, 5.325, 5.749], [0.104, 6.324, 9.554], [2.307, 5.9, 5.488], [6.117, 7.909, 5.108], [5.224, 5.109, 10.815], [0.992, 3.598, 6.682], [4.243, 4.337, 9.797], [8.722, 7.001, 5.28], [7.139, 8.17, 11.431], [6.251, 1.048, 8.256], [8.091, 9.01, 7.562], [2.802, 2.08, 17.11], [3.432, 8.661, 8.134], [1.939, 0.743, 10.409], [6.797, 1.077, 13.251], [0.709, 1.144, 8.129], [5.77, 4.352, 12.154], [4.889, 4.062, 7.261], [0.537, 7.68, 10.311], [2.571, 5.163, 7.962], [4.986, 8.916, 5.734], [2.731, 3.058, 11.608], [1.491, 0.013, 9.05], [3.619, 8.559, 12.459], [0.806, 8.001, 5.241], [0.138, 6.085, 6.906], [6.625, 2.439, 6.111], [1.936, 2.063, 14.247], [6.834, 2.745, 10.044], [10.199, 7.854, 11.7], [8.456, 9.62, 14.172], [8.909, 4.351, 10.117], [3.574, 7.705, 11.134], [2.778, 10.134, 8.127], [7.485, 9.53, 10.649], [1.266, 2.675, 8.017], [3.678, 4.028, 8.328], [6.469, 0.862, 6.631], [4.451, 6.397, 11.349], [3.543, 9.298, 15.845], [6.82, 3.53, 14.382], [7.447, 4.266, 7.891], [7.717, 10.283, 6.575], [4.834, 8.659, 7.34], [3.55, 8.438, 5.047], [5.928, 1.41, 9.788], [1.484, 5.181, 6.737], [7.299, 7.582, 7.325], [1.956, 7.289, 11.11], [8.057, 9.35, 9.142], [7.14, 1.385, 15.783], [5.354, 0.035, 5.706], [4.93, 0.559, 18.808], [2.321, 7.546, 5.669], [1.423, 9.422, 13.424], [3.435, 0.725, 12.509], [3.511, 4.146, 22.83], [5.956, 7.641, 22.878], [10.26, 0.792, 18.812], [6.276, 5.889, 21.066], [7.393, 0.641, 21.346], [5.338, 5.756, 14.28], [3.555, 5.886, 20.87], [3.158, 4.057, 15.733], [10.392, 0.173, 16.003], [8.81, 9.388, 20.869], [7.394, 4.14, 21.352], [8.764, 7.641, 22.827], [3.51, 0.642, 22.821], [2.145, 7.638, 21.348], [5.952, 0.636, 22.871], [6.448, 4.408, 17.419], [5.28, 2.847, 17.006], [2.224, 7.553, 19.276], [9.08, 9.717, 18.746], [7.827, 3.661, 18.78], [8.758, 0.643, 22.822], [4.874, 9.379, 16.786], [1.252, 7.581, 13.179], [10.058, 5.888, 22.455], [7.593, 0.494, 19.206], [2.145, 4.14, 21.352], [4.81, 9.387, 22.45], [6.275, 2.391, 21.064], [1.03, 9.389, 21.068], [1.754, 4.034, 17.184], [-0.085, 3.88, 14.54], [5.955, 4.136, 22.882], [7.914, 5.226, 16.381], [8.804, 2.394, 20.87], [4.807, 5.887, 22.458], [2.142, 0.641, 21.35], [3.554, 2.397, 20.871], [0.621, 6.42, 18.547], [7.396, 7.638, 21.352], [3.789, 9.392, 18.772], [1.026, 5.888, 21.061], [9.874, 7.874, 18.649], [0.201, 5.556, 16.731], [4.902, 7.771, 19.078], [9.554, 2.832, 18.901], [8.762, 4.146, 22.828], [3.558, 9.386, 20.865], [1.025, 2.389, 21.06], [2.44, 9.556, 17.084], [2.666, 4.064, 19.039], [2.298, 0.43, 19.264], [2.478, 5.998, 17.373], [0.113, 1.889, 14.846], [5.066, 5.834, 17.004], [10.057, 9.388, 22.457], [4.023, 6.033, 18.783], [0.706, 7.637, 22.878], [0.701, 0.641, 22.879], [4.807, 2.389, 22.457], [4.665, 2.073, 14.658], [0.705, 4.137, 22.878], [5.324, 4.463, 19.173], [3.514, 7.64, 22.82], [1.366, 0.723, 17.515], [10.056, 2.39, 22.455], [9.403, 5.453, 15.164], [3.446, 10.352, 14.685], [3.74, 5.972, 15.342], [6.281, 9.388, 21.058], [8.804, 5.891, 20.869], [2.267, 5.836, 13.852], [1.681, 3.996, 13.025], [0.206, 2.595, 17.036], [7.862, 5.732, 13.516], [8.445, 7.714, 12.9], [4.034, 2.734, 15.998], [9.003, 9.899, 15.66], [0.418, 4.875, 11.688], [4.258, 2.546, 18.887], [8.567, 10.311, 11.617], [0.144, 4.427, 19.036], [6.261, 0.065, 10.603], [9.397, 1.477, 13.429], [6.409, 0.291, 17.328], [10.034, 7.152, 14.269], [3.394, 1.292, 13.987], [2.936, 9.815, 13.118], [8.193, 9.574, 16.965]]}, "run_times": ["melt and quench of 2 cells with the learned potential PET-MAD, 64 runs (162 atoms): 2,107 to 5,176 s each on 4 vCPUs (AMD EPYC, Intel Xeon).", "r²SCAN relaxation, 128 runs (162 atoms): 114 to 849 s each on 16 vCPUs (AMD EPYC, Intel Xeon).", "HSE06 single point, 4 runs (162 atoms): 663 to 802 s each on 16 vCPUs (Intel Xeon)."]}